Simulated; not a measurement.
{"formula": "AgHg2AlS4", "space_group": "I-42m", "property": "point defect", "of": {"defect": "Ag on Hg's site"}, "method": {"name": "HSE06 supercell at one k-point, with the atoms held where r²SCAN left them after a search in PBEsol, and corrected for its size", "program": "VASP 6.6.1, with our DFT code for the band gap and the permittivities, and pydefect 0.10.1 for the correction", "known_error": "This sort of defect wasn't checked systematically, but donors' levels deeper than 0.1 eV were 0.3 eV from measured ones on average, and anion vacancies' 0.5 eV."}, "notes": ["Charges from +3 to −3 were calculated, in a supercell of 48 atoms whose images lie 10.8 Å apart. There, at one mean-value k-point, away from Γ, VASP relaxed 21 defect structures with PBEsol, and then, with r²SCAN, the best at each charge that the defect held. A relaxation stops, often at its first step in the second functional, once it is predicted to gain under 4 meV more in the first or 8 meV in the second, and that gain is counted. One that runs out of steps may have up to 50 meV left. The size correction (after Kumagai and Oba) uses a static permittivity of 12.3 to 17.8 by axis.", "Only the nearest neighbours are listed, so longer bonds may be left out.", "The remaining notes are on the crystal's structure and ground state.", "r²SCAN puts Cu's and Ag's filled d levels too high, so such a compound's gap is typically 0.6 to 1.1 eV too narrow, and can close."], "caution": "Some of these results are doubtful; see the notes after them.", "structure": {"cell": {"a": 5.837, "c": 11.056}, "sites": [["Ag", "2a", 0, 0, 0], ["Hg", "4d", 0, 0.5, 0.25], ["Al", "2b", 0, 0, 0.5], ["S", "8i", 0.2283, 0.2283, 0.3865]], "relaxed_in": "r²SCAN", "starting_structure": "a calculated one, made by putting other elements into a structure from the Materials Project or the Crystallography Open Database and relaxing it with the learned potential PET-OMat"}, "values": {"host_band_gap_eV": 1.57, "stable_charges": null, "transition_levels": [{"charges": "+2/0", "above_valence_band_eV": null, "below_conduction_band_eV": null}, {"charges": "0/-1", "above_valence_band_eV": 0.38, "below_conduction_band_eV": 1.19}]}, "ground_state": {"method": "r²SCAN", "program": "our DFT code", "energy_above_hull_meV_per_atom": 22, "magnetic_order": "none"}, "notes_on_the_results": {"notes": ["VASP then ran HSE06 on six of the defect's structures and on the perfect cell, with the atoms held. Those are the states that were stable in r²SCAN or might become so, with any other spin that lay lowest in PBEsol but that neither of the two could hold, and the hybrid hasn't tested any other charge. The valence-band top is the perfect cell's highest level, moved by r²SCAN's step from its k-point to the true top, and the gap of 1.6 eV is HSE06's by our DFT code. These values leave out spin–orbit coupling, which narrows the ground state's gap by 0.03 eV.", "The study in r²SCAN has these doubts. The closed shell at a charge of +1 came out unstable beside a stable open one, from whose structure it wasn't started. So a lower form or spin of it may have been missed, and its energy and levels aren't settled. The hybrid ran only on its structures, so a level beside a charge of +1 isn't settled here either.", "As the Fermi level rises through the gap, the defect's charge seems to go from +2 to 0, then −1. (+2/0) isn't settled, and came out 0.20 eV above the valence-band top and 1.37 eV below the conduction-band bottom. It takes more than one electron at once, but there the charge +1 lies 0.00 eV higher, so near that a negative U isn't shown. (0/−1) lies 0.38 eV above the valence-band top and 1.19 eV below the conduction-band bottom.", "Counting from the valence-band top, the study from r²SCAN's energies, in the same gap, has (+2/−1) at 0.31 eV. Not all of that study's levels are settled.", "At a charge of −1, it has 4 S at 2.52 Å, where Hg had 4 S at 2.56 Å. At a charge of 0, with one unpaired electron and 56% of the atoms' spin on five S and two Ag, it has 4 S at 2.50 to 2.53 Å, where Hg had 4 S at 2.56 Å. At a charge of +2, with one unpaired electron and 56% of the atoms' spin on three S and two Ag, it has 4 S at 2.47 to 2.59 Å, where Hg had 4 S at 2.56 Å, and 2 S atoms have moved 0.8 to 0.9 Å off their sites, and two S have formed a bond of 2.11 Å.", "Where Ag has a partly filled d or f shell, its levels are less sure, since its structures and spins come from semilocal functionals, and a hybrid too can misplace such a shell. That near the valence-band top, and at so high a charge, (+2/0) may not lie in the gap at all, given the error of the correction for the cell's size."]}, "run_times": {"this_property": ["Our DFT code, HSE06 single point with band energies (8 atoms, 75 k-points, bands at 2 k-points): 39 s on 16 vCPUs (AMD EPYC).", "Our DFT code, r²SCAN single point with band energies (8 atoms, 5×5×5 k-mesh, bands at 4 k-points): 10 s on 4 vCPUs (AMD EPYC).", "Our DFT code, r²SCAN DFPT Γ-point phonons, permittivity and Born charges with their ground state (8 atoms, 147 k-points, 8×8×8 k-mesh for the density and further k-points of its own for the field's response): 38 s on 16 vCPUs (AMD EPYC).", "Our DFT code, r²SCAN DFPT Γ-point phonons with their ground state (8 atoms, 432 k-points): 45 s on 16 vCPUs (AMD EPYC).", "pydefect, finite-size charge corrections, 31 runs: 2 to 5 s each on 4 vCPUs, summing to 74 s.", "Its runs, timed or not, include those on the perfect crystal, and the semilocal search for the defect's structures."]}}